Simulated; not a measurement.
{"formula": "Ag2In3Ga9", "space_group": "Immm", "property": "plasma frequency and Fermi velocity", "method": {"name": "r²SCAN", "program": "The DFT code and BoltzTraP2 26.3.1", "known_error": "In our tests on 28 metals, its plasma frequencies missed the measured ones by 13% in the median and were mostly too high, most of all in the magnets Fe and FeSn, at 1.7 and 2.6 times the measured."}, "notes": ["BoltzTraP2 interpolated the bands from 6538 irreducible k-points. The sums over the Fermi surface are at 300 K, without spin–orbit coupling. The plasma frequency is Drude's, unscreened. All electrons are taken to have one mean free path λ, which isn't calculated. Correlations that make electrons heavier are left out."], "values": {"plasma_frequency_eV": 6.17, "rms_fermi_velocity_1e5_m_per_s": 9.67, "resistivity_times_mean_free_path_1e-16_ohm_m2": 13.2, "lowest_plasma_frequency_eV": 5.38, "highest_plasma_frequency_eV": 7.02, "resistivity_times_mean_free_path_along_best_axis_1e-16_ohm_m2": 10.6, "resistivity_times_mean_free_path_along_worst_axis_1e-16_ohm_m2": 16.4}, "structure": {"cell": {"a": 4.241, "b": 10.41, "c": 12.565}, "sites": [["Ag", "4g", 0, 0.2952, 0], ["In", "2b", 0, 0.5, 0.5], ["In", "4j", 0.5, 0, 0.3191], ["Ga", "2c", 0.5, 0.5, 0], ["Ga", "8l", 0, 0.1234, 0.1631], ["Ga", "8l", 0, 0.217, 0.358]], "relaxed_in": "r²SCAN", "starting_structure": "a calculated one from the Alexandria database"}, "ground_state": {"method": "r²SCAN", "program": "dft", "energy_above_hull_meV_per_atom": 86, "magnetic_order": "none"}, "notes_on_the_results": {"notes": ["The plasma frequency is 7.02 eV along a, 5.99 along b and 5.38 along c, with a root mean square of 6.17. On their own k-mesh, these sums have 0.31 states per eV and atom at the Fermi level.", "The resistivity times λ is 10.6 × 10⁻¹⁶ Ω m² along a, 14.2 along b and 16.4 along c, with a harmonic mean of 13.2."]}, "run_times": {"this_property": ["r²SCAN single point with band energies, 16 runs (14 atoms, 160 k-points): from 12 s (bands at 54 k-points) to 60 s (bands at 1,307 k-points) on 16 vCPUs, summing to 11 min.", "BoltzTraP2, band interpolation and Boltzmann transport, 5 runs (14 atoms): from 12 s (7 bands, 350 irreducible k-points) to 47 s (8 bands, 2,392 irreducible k-points) on 4 vCPUs (Intel Xeon), summing to 1.9 min.", "BoltzTraP2, band interpolation and Boltzmann transport (14 atoms, 8 bands, 6,538 irreducible k-points): 2.4 min on 32 vCPUs (Intel Xeon).", "Together these used 4.4 vCPU-hours."]}}